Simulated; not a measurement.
{"formula": "LiTi3Se6", "space_group": "P-3m1", "property": "relaxed structure and formation energy", "method": {"name": "r²SCAN+rVV10", "program": "dft", "known_error": "On layered crystals in our tests, it missed measured formation enthalpies by 0.08 eV per atom and volumes by 1.9% on average. Its competing phases and elements may have used any of our builds. Put on one zero, their energies agreed within 0.13 meV per atom in nine of ten, but about one magnetic run in fifty ended in another state."}, "notes": ["The hull is built from a list of measured and predicted phases of these elements, in the same method. Most of those were relaxed by a learned potential and then loosely by DFT, which in a few left the potential's cell as it was.", "In our tests the cohesive energies of 22 transition metals missed by 0.4 eV per atom on average, and a compound carries its elements' errors in proportion.", "The states at the Fermi level are averaged over about 0.1 eV.", "A label such as Ti1 counts that element's sites, in the structure's order.", "The formation energy is relative to bcc Li, ω-Ti (lower in r²SCAN+rVV10 than its usual form) and trigonal Se.", "Without a U, r²SCAN+rVV10 can turn an insulating sulfide or selenide with moments into a metal, as r²SCAN did GaV₄S₈ in our tests, though most such metals had no gap in HSE06 either."], "caution": "Some of these results are doubtful; see the notes after them.", "structure": {"cell": {"a": 3.578, "c": 18.547}, "sites": [["Li", "1a", 0, 0, 0], ["Ti", "1b", 0, 0, 0.5], ["Ti", "2c", 0, 0, 0.1768], ["Se", "2d", "1/3", "2/3", 0.0911], ["Se", "2d", "1/3", "2/3", 0.4187], ["Se", "2d", "1/3", "2/3", 0.7439]], "relaxed_in": "r²SCAN+rVV10", "before_relaxation": {"source": "a calculated one from the Materials Project", "space_group": "P-3m1", "cell": {"a": 3.598, "c": 22.219}, "sites": [["Li", "1a", 0, 0, 0], ["Ti", "1b", 0, 0, 0.5], ["Ti", "2c", 0, 0, 0.1474], ["Se", "2d", "1/3", "2/3", 0.076], ["Se", "2d", "1/3", "2/3", 0.4321], ["Se", "2d", "1/3", "2/3", 0.7867]]}}, "values": {"formation_energy_eV_per_atom": -1.354, "energy_above_hull_meV_per_atom": 14, "cohesive_energy_eV_per_atom": 4.61, "band_gap_eV": 0.0, "states_at_fermi_level_per_eV_per_atom": 0.44, "unenhanced_sommerfeld_coefficient_mJ_per_K2_per_mol_of_atoms": 1.05, "density_g_per_cm3": 5.04, "volume_Å3_per_atom": 20.56, "magnetic_order": "ferromagnetic", "kind_of_order_is_decided_in_this_method": false, "net_moment_μB_per_formula_unit": 0.88, "dimensions_of_bonding": 2, "is_polar": false, "nearest_neighbours_Å": {"Ti–Se": 2.54, "Li–Se": 2.67}, "neighbours": {"Li": "6 Se at 2.67 Å [LiSe₆ octahedron, angles 84 to 96°]", "Ti1": "6 Se at 2.56 Å [TiSe₆ octahedron]", "Ti2": "6 Se (3 at 2.54 and 3 at 2.61 Å) [TiSe₆ octahedron]", "Se1": "3 Ti at 2.61 Å and 3 Li at 2.67 Å", "Se2": "3 Ti at 2.56 Å", "Se3": "3 Ti at 2.54 Å"}, "shortest_distances_of_other_pairs_Å": {"Li–Ti": 3.28, "Li–Li": 3.58, "Ti–Ti": 3.58}, "lowest_mixture_of_other_formulas": [{"formula": "LiTi4Se8", "space_group": "C2/m", "share_of_atoms": 0.65, "formation_energy_eV_per_atom": -1.355, "structure_is_from": "Alexandria"}, {"formula": "LiTi2Se4", "space_group": "C2/m", "share_of_atoms": 0.35, "formation_energy_eV_per_atom": -1.39, "structure_is_by_analogy": true}], "energy_above_that_mixture_meV_per_atom": 13}, "notes_on_the_results": {"notes": ["DFT reaches this structure both by itself and after a learned potential has taken the relaxation's first steps. No distortion of lower symmetry was looked for, except any that an order of spins or orbitals brings, so the crystal may be unstable against one.", "The crystal's relaxation moved far from the starting structure.", "Through its 6 Se, Li shares faces with 2 Ti, edges with 6 Li, and corners with 12 Ti. Through its 6 Se, Ti1 shares edges with 6 Ti. Through its 6 Se, Ti2 shares a face with 1 Li, edges with 6 Ti, and corners with 6 Li.", "The strongest bonds, judged by their lengths, form layers, and the shortest contact between those is Se–Se at 3.66 Å.", "The crystal lies 14 meV per atom above another structure of this formula, one built by analogy with a form of MnTi₃Se₆, in space group R-3. That structure has a formation energy of −1.369 eV per atom and 21.0 Å³ per atom, and is listed with 10 atoms in its primitive cell. On its own mesh of k-points, that structure's gap is zero in r²SCAN+rVV10.", "The magnetic order is undecided, since the lowest states are too close to rank with confidence. DFT often gives a metal weak moments that the real one lacks, so this one's may not be real."]}, "run_times": {"relaxation_and_ground_state": ["r²SCAN+rVV10 single point, 4 runs (10 atoms): from 13 s (144 k-points, spin-polarised, light settings) to 28 s (288 k-points, light settings) on 4 vCPUs (AMD EPYC), summing to 78 s.", "r²SCAN+rVV10 single point, 11 runs (spin-polarised, light settings): from 8 s (10 atoms, 225 k-points) to 16 s (20 atoms, 144 k-points) on 16 vCPUs (AMD EPYC), summing to 2.0 min.", "r²SCAN+rVV10 relaxation, 6 runs (10 atoms, spin-polarised): from 11 s (144 k-points, 2 steps) to 23 s (144 k-points, 8 steps) on 16 vCPUs (AMD EPYC), summing to 1.9 min.", "r²SCAN+rVV10 single point, 9 runs (spin-polarised, light settings): from 85 s (20 atoms, 72 k-points) to 2.6 min (20 atoms, 144 k-points) on 16 vCPUs (AMD EPYC), summing to 15 min.", "r²SCAN+rVV10 single point with band energies (10 atoms, 450 k-points, bands at 115 k-points, spin-polarised): 21 s on 16 vCPUs (AMD EPYC).", "Together these used 5.4 vCPU-hours."]}}